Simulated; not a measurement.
{"formula": "PbZrO3", "space_group": "Cm", "property": "Raman spectrum", "method": {"name": "harmonic modes at Γ, from force constants, Born charges and Raman tensors by perturbation theory in r²SCAN, with Placzek's formula for a powder's areas at 532 nm and 300 K, off resonance", "program": "The DFT code, with our own scripts for the modes, their symmetries and their areas", "known_error": "In our tests on 40 insulators, half of 110 measured Raman lines were met within 1.4%, and nine in ten within 7%; the line of largest area was the one that is measured strongest in 8 of 10 crystals (whose spectra we took from memory), and no efficiency was set against a measured one."}, "notes": ["Strongest means of largest area. Widths aren't calculated, and a narrow line may stand taller.", "Only a few kinds of bond are examined in naming a mode's motion, so it may also stretch others.", "Polar modes are given at their transverse frequencies, with only the Raman area that is scattered within about 15 cm⁻¹ of those. Their longitudinal and oblique waves scatter at other frequencies, and are left out of the lines, the total and the shares.", "The vibrations are calculated without spin–orbit coupling, which can shift them with such heavy atoms.", "Stability away from Γ wasn't calculated.", "The remaining notes are on the crystal's structure and ground state.", "The gap in r²SCAN is typically 20 to 30% too narrow, by our tests.", "With spin–orbit coupling a gap in r²SCAN is usually too narrow, so it needn't be nearer the real one than the gap without."], "caution": "Some of these results are doubtful; see the notes after them.", "values": {"lines_allowed_by_symmetry": 27, "strongest_line_cm-1": 112, "strongest_line_percent_of_area": 13, "strongest_line_efficiency_1e-9_per_cm_per_sr": 170, "total_efficiency_1e-9_per_cm_per_sr": 1300, "lines": [{"frequency_cm-1": 6, "symmetry": "A″", "area_percent_of_strongest": null, "kinetic_energy_and_motion": "Pb 59%, O 30%"}, {"frequency_cm-1": 45, "symmetry": "A′", "area_percent_of_strongest": null, "kinetic_energy_and_motion": "Pb 95%"}, {"frequency_cm-1": 57, "symmetry": "A″", "area_percent_of_strongest": 51, "kinetic_energy_and_motion": "Pb 68%, O 21%"}, {"frequency_cm-1": 66, "symmetry": "A′", "area_percent_of_strongest": 36, "kinetic_energy_and_motion": "Pb 82%"}, {"frequency_cm-1": 98, "symmetry": "A′", "area_percent_of_strongest": 79, "kinetic_energy_and_motion": "Pb 49%, O 32%, Zr 18%"}, {"frequency_cm-1": 112, "symmetry": "A′", "area_percent_of_strongest": 100, "kinetic_energy_and_motion": "O 54%, Pb 26%, Zr 20%"}, {"frequency_cm-1": 144, "symmetry": "A″", "area_percent_of_strongest": "<1", "kinetic_energy_and_motion": "Zr 96%"}, {"frequency_cm-1": 164, "symmetry": "A′", "area_percent_of_strongest": 66, "kinetic_energy_and_motion": "O 49%, Zr 32%, Pb 19%"}, {"frequency_cm-1": 176, "symmetry": "A′", "area_percent_of_strongest": 18, "kinetic_energy_and_motion": "O 88%"}, {"frequency_cm-1": 192, "symmetry": "A″", "area_percent_of_strongest": 20, "kinetic_energy_and_motion": "O 48%, Zr 47%"}, {"frequency_cm-1": 215, "symmetry": "A′", "area_percent_of_strongest": 7, "kinetic_energy_and_motion": "O 57%, Zr 41%"}, {"frequency_cm-1": 224, "symmetry": "A″", "area_percent_of_strongest": 18, "kinetic_energy_and_motion": "O 58%, Zr 39%"}, {"frequency_cm-1": 227, "symmetry": "A″", "area_percent_of_strongest": 32, "kinetic_energy_and_motion": "O 94%"}, {"frequency_cm-1": 234, "symmetry": "A′", "area_percent_of_strongest": 35, "kinetic_energy_and_motion": "O 82%, Zr 17%"}, {"frequency_cm-1": 256, "symmetry": "A′", "area_percent_of_strongest": 98, "kinetic_energy_and_motion": "O 79%, Zr 20%"}, {"frequency_cm-1": 268, "symmetry": "A′", "area_percent_of_strongest": 35, "kinetic_energy_and_motion": "O 88%"}, {"frequency_cm-1": 280, "symmetry": "A″", "area_percent_of_strongest": 12, "kinetic_energy_and_motion": "O 91%"}, {"frequency_cm-1": 308, "symmetry": "A″", "area_percent_of_strongest": 7, "kinetic_energy_and_motion": "O 53%, Zr 42%"}, {"frequency_cm-1": 315, "symmetry": "A′", "area_percent_of_strongest": 18, "kinetic_energy_and_motion": "O 81%, Zr 18%"}, {"frequency_cm-1": 330, "symmetry": "A′", "area_percent_of_strongest": 9, "kinetic_energy_and_motion": "O 52%, Zr 44%"}, {"frequency_cm-1": 418, "symmetry": "A′", "area_percent_of_strongest": 6, "kinetic_energy_and_motion": "O 99%"}, {"frequency_cm-1": 487, "symmetry": "A″", "area_percent_of_strongest": 8, "kinetic_energy_and_motion": "O 96%; stretches Zr–O"}, {"frequency_cm-1": 494, "symmetry": "A′", "area_percent_of_strongest": 7, "kinetic_energy_and_motion": "O 97%; stretches Zr–O"}, {"frequency_cm-1": 510, "symmetry": "A″", "area_percent_of_strongest": 31, "kinetic_energy_and_motion": "O 97%; stretches Zr–O"}, {"frequency_cm-1": 534, "symmetry": "A′", "area_percent_of_strongest": 63, "kinetic_energy_and_motion": "O 98%; stretches Zr–O"}, {"frequency_cm-1": 554, "symmetry": "A″", "area_percent_of_strongest": 5, "kinetic_energy_and_motion": "O 95%; stretches Zr–O"}, {"frequency_cm-1": 758, "symmetry": "A″", "area_percent_of_strongest": "<1", "kinetic_energy_and_motion": "O 99%; stretches Zr–O"}], "optical_modes_by_where_symmetry_allows_them": {"Raman and infrared": "15A′ + 12A″"}, "mean_electronic_permittivity": 5.51}, "measured": ["Measured on PbZrO3 (Pbam): electronic permittivity 4.8."], "structure": {"cell": {"a": 8.392, "b": 8.266, "c": 4.203, "beta": 90.61}, "sites": [["Pb", "2a", 0, 0, 0], ["Pb", "2a", 0.4842, 0, 0.9489], ["Zr", "4b", 0.2134, 0.2504, 0.521], ["O", "2a", 0.1611, 0, 0.5524], ["O", "2a", 0.713, 0, 0.5792], ["O", "4b", 0.1873, 0.233, 0.0392], ["O", "4b", 0.4516, 0.2192, 0.5635]], "relaxed_in": "r²SCAN", "starting_structure": "a calculated one from the Alexandria database"}, "ground_state": {"method": "r²SCAN", "program": "dft", "energy_above_hull_meV_per_atom": 38, "magnetic_order": "none"}, "notes_on_the_results": {"notes": ["Its lines under 50 cm⁻¹ aren't counted among the strongest, in the shares or in the efficiencies. They lie close to the laser's own line, and their areas go nearly as the inverse square of an unsure frequency. As calculated, and in percent of the strongest line above 50 cm⁻¹, those areas are 2614 at 6 and 75 at 45 cm⁻¹.", "The line at 256 cm⁻¹ is 98% as strong as the strongest, so a small error could make them change places.", "In the vibration at 112 cm⁻¹, with the largest move of an atom taken as 0.1 Å, the first-order changes of length include −0.03 to +0.09 Å for Pb–O (2.33 to 2.67 Å long, and changing most at 2.48).", "For the three strongest lines above 50 cm⁻¹, the sites with at least 15% of the kinetic energy are: O2 (22%), O4 (22%), Zr (20%) and Pb1 (19%) in the A′ line at 112 cm⁻¹; O4 (43%), Zr (20%) and O3 (19%) in the A′ line at 256 cm⁻¹; Pb2 (36%) and Zr (18%) in the A′ line at 98 cm⁻¹. An element's sites are numbered in the structure's order.", "The lowest frequency is too near zero to tell whether the crystal would distort, since for such a vibration a real one under 20 cm⁻¹ can't be told from an imaginary one.", "The polar mode at 6 cm⁻¹ is so soft that a small error in the forces would move it far."]}, "run_times": {"this_property": ["r²SCAN DFPT Γ-point phonons, permittivity and Born charges with their ground state (10 atoms, 64 k-points, further k-points of its own for the field's response): 23 s on 16 vCPUs (AMD EPYC).", "r²SCAN DFPT Γ-point phonons with their ground state (10 atoms, 216 k-points): 40 s on 16 vCPUs (AMD EPYC).", "r²SCAN DFPT Raman tensors and χ⁽²⁾ with their ground state (10 atoms, 36 k-points, 175-point k-mesh for the density and further k-points of its own for the field's response): 81 s on 16 vCPUs (AMD EPYC).", "Together these used 38 vCPU-minutes."]}}